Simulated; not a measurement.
{"formula": "La2Pd4AuGa3", "space_group": "P-4m2", "property": "Bader charges", "method": {"name": "r²SCAN, with Bader's analysis of the density", "program": "our DFT code", "known_error": "In our tests on over 100 crystals, our DFT code's and VASP's mean charges of an element differed by 0.01 e in the median, and by about 0.3 e at most, in perchlorates, where our DFT code's match a calculation with all the electrons."}, "notes": ["Sites are numbered by element in the order of the structure's list, and are given only where an element's atoms differ by 0.05 e or more.", "A Bader charge is not an oxidation state: in a salt it's usually smaller, and in an alloy it also counts how the atoms share the space.", "Our own script averages the atoms' charges, and gives any maximum of the density on a bond between two like atoms of a non-metal or metalloid to those atoms.", "Electrons between the atoms, as in an electride, count as an atom's unless the density has a maximum there.", "The values leave out spin–orbit coupling."], "values": {"mean_charges_e": {"La": 1.63, "Pd": -0.79, "Au": -0.68, "Ga": 0.19}, "charges_of_unlike_sites_e": {"Pd1": -0.72, "Pd2": -0.72, "Pd3": -0.86}, "mean_basin_volumes_Å3": {"La": 21.9, "Pd": 21.1, "Au": 22.7, "Ga": 16.0}}, "structure": {"cell": {"a": 4.251, "c": 11.012}, "sites": [["La", "2g", 0, 0.5, 0.2564], ["Pd", "1a", 0, 0, 0], ["Pd", "1b", 0.5, 0.5, 0], ["Pd", "2g", 0, 0.5, 0.6531], ["Au", "1c", 0.5, 0.5, 0.5], ["Ga", "1d", 0, 0, 0.5], ["Ga", "2g", 0, 0.5, 0.8788]], "relaxed_in": "r²SCAN", "starting_structure": "a calculated one from the Alexandria database"}, "ground_state": {"method": "r²SCAN", "program": "our DFT code", "energy_above_hull_meV_per_atom": 43, "magnetic_order": "none"}, "run_times": {"this_property": ["Our DFT code, r²SCAN single point with Bader charges (10 atoms, 432 k-points): 42 s on 4 vCPUs (AMD EPYC)."]}}